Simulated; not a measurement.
{"formula": "PbSc2Se4", "space_group": "Pnma", "property": "effective masses", "method": {"name": "r²SCAN+rVV10 without spin–orbit coupling or phonons, as the bare bands' conductivity masses, averaged over each edge's carriers at 300 K", "program": "The DFT code and BoltzTraP2 26.3.1", "known_error": "Without spin–orbit coupling, masses in compounds of Tl, Pb, Bi, Po or At can be far off, and in our tests on two lead chalcogenides were about four times the measured ones or more."}, "notes": ["A carrier's mass is the harmonic mean over directions.", "The distance to the next band is the least at one k-point, among the states within 0.1 eV of the edge.", "Spin–orbit coupling on its heavy atoms can change the masses markedly.", "Coordinates of k are in the reciprocal axes of the conventional cell.", "The remaining notes are on the crystal's structure and ground state.", "Without spin–orbit coupling, the gap in r²SCAN+rVV10 of a compound of Pb, Bi or Po can be far wider than the real one, as it is in PbTe and Bi₂Te₃.", "With spin–orbit coupling a gap in r²SCAN+rVV10 is usually too narrow, so it needn't be nearer the real one than the gap without."], "caution": "The crystal's structure or ground state is in some doubt; see the notes after the results.", "values": {"electron_mass_mₑ": 0.81, "electron_masses_by_direction_mₑ": {"along a": 0.71, "along b": 0.73, "along c": 1.1}, "electron_density_of_states_mass_mₑ": 1.2, "effective_density_of_conduction_states_at_300_K_per_cm3": 3.1e+19, "conduction_bottom_at": "zone-boundary point k = (0, 0.5, 0)", "distance_to_the_next_conduction_band_eV": 0.0, "hole_mass_mₑ": 0.99, "hole_masses_by_direction_mₑ": {"along c": 0.6, "along b": 1.2, "along a": 1.8}, "hole_density_of_states_mass_mₑ": 1.1, "effective_density_of_valence_states_at_300_K_per_cm3": 3e+19, "valence_top_at": "Γ", "distance_to_the_next_valence_band_eV": 0.0}, "structure": {"cell": {"a": 12.262, "b": 3.907, "c": 14.242}, "sites": [["Pb", "4c", 0.2458, 0.25, 0.1767], ["Sc", "4c", 0.0543, 0.25, 0.388], ["Sc", "4c", 0.0838, 0.25, 0.9072], ["Se", "4c", 0.0914, 0.25, 0.5721], ["Se", "4c", 0.2979, 0.25, 0.843], ["Se", "4c", 0.3766, 0.25, 0.5329], ["Se", "4c", 0.4642, 0.25, 0.2846]], "relaxed_in": "r²SCAN+rVV10", "starting_structure": "a calculated one from the Materials Project"}, "ground_state": {"method": "r²SCAN+rVV10", "program": "dft", "energy_above_hull_meV_per_atom": 5, "magnetic_order": "none"}, "notes_on_the_results": {"notes": ["Two bands meet at the conduction bottom, to within 5 meV.", "The remaining notes are on the crystal's structure and ground state.", "The ground state's band edges weren't searched for again with spin–orbit coupling, so its gap with that may be too wide."]}, "run_times": {"this_property": ["r²SCAN+rVV10 single point with band energies, 6 runs (28 atoms, 12 k-points): from 18 s (bands at 28 k-points) to 3.0 min (bands at 320 k-points) on 16 vCPUs (AMD EPYC), summing to 10 min.", "BoltzTraP2, band interpolation and Boltzmann transport (28 atoms, 14 bands, 548 irreducible k-points): 20 s on 4 vCPUs (AMD EPYC).", "Together these used 2.7 vCPU-hours."]}}